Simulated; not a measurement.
{"formula": "C2I2F4", "space_group": "P2_1/c", "property": "band gap", "method": {"name": "HSE06, without phonons or spin–orbit coupling, but for the values that name the coupling", "program": "dft", "known_error": "In our tests on crystals of molecules or rare-gas atoms, HSE06's gap was 2 to 4.6 eV narrower than our G₀W₀'s and 3.8 narrower than one measured band gap, though 0.3 above one edge of absorption."}, "notes": ["HSE06's band edges were sought on its k-mesh, at points where the ground state's bands lie at or near their edges, and where its own levels pointed to a narrower gap. So a place that symmetry doesn't fix is usually taken from those bands, and is only rough.", "The change that spin–orbit coupling makes to the gap is from HSE06 made self-consistent with it.", "Coordinates of k are in the reciprocal axes of the conventional cell."], "values": {"band_gap_eV": 4.04, "gap_type": "indirect", "valence_top_at": "near k = (0.05, 0.1, −0.11)", "conduction_bottom_at": "near k = (0.48, 0.23, 0.02)", "least_direct_gap_eV": 4.08, "least_direct_gap_at": "near k = (0.47, 0.21, 0.06)", "band_gap_with_spin_orbit_eV": 3.85, "least_direct_gap_with_spin_orbit_eV": 3.9}, "structure": {"cell": {"a": 6.505, "b": 5.833, "c": 9.496, "beta": 118.46}, "sites": [["C", "4e", 0.0801, 0.0468, 0.4676], ["I", "4e", 0.3149, 0.1885, 0.1256], ["F", "4e", 0.0509, 0.6359, 0.178], ["F", "4e", 0.2092, 0.6238, 0.9567]], "relaxed_in": "r²SCAN+rVV10", "starting_structure": "a calculated one from the Materials Cloud three-dimensional crystals database, as copied in the data set Massive Atomic Diversity"}, "ground_state": {"method": "r²SCAN+rVV10", "program": "dft", "energy_above_hull_meV_per_atom": 262, "band_gap_eV": 3.21, "band_gap_with_spin_orbit_eV": 3.03, "magnetic_order": "none"}, "run_times": {"this_property": ["HSE06 single point with band energies, 2 runs (16 atoms): 13 s (12 k-points, bands at 5 k-points) and 20 s (18 k-points, bands at 12 k-points) on 16 vCPUs (AMD EPYC).", "HSE06+SOC single point with band energies (16 atoms, 12 k-points, bands at 5 k-points): 2.3 min on 16 vCPUs (Intel Xeon).", "Together these used 45 vCPU-minutes."]}}